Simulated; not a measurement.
{"formula": "SrMg2Bi2", "space_group": "P-3m1", "property": "point defect", "of": {"defect": "Li on Mg's site"}, "method": {"name": "HSE06 supercell at one k-point, with the atoms held where r²SCAN+rVV10 left them after a search in PBEsol, and corrected for its size", "program": "VASP 6.6.1, with our DFT code for the band gap and the permittivities, and pydefect 0.10.1 for the correction"}, "notes": ["Charges from +1 to −1 were calculated, in a supercell of 50 atoms whose images lie 11.5 Å apart. There, at one mean-value k-point, away from Γ, VASP relaxed eight defect structures with PBEsol, and then, with r²SCAN+rVV10, the best at each charge that the defect held. A relaxation stops, often at its first step in the second functional, once it is predicted to gain under 4 meV more in the first or 8 meV in the second, and that gain is counted. One that runs out of steps may have up to 50 meV left. The size correction (after Kumagai and Oba) uses a static permittivity of 15.0 to 16.3 by axis.", "Only the nearest neighbours are listed, so longer bonds may be left out.", "A shallow level's depth isn't the hybrid's own, since the model takes its mass and permittivity from the study in r²SCAN.", "The remaining notes are on the crystal's structure and ground state.", "The ground state's two gaps alone don't show whether spin–orbit coupling has inverted the bands.", "Without spin–orbit coupling, the gap in r²SCAN+rVV10 of a compound of Pb, Bi or Po can be far wider than the real one, as it is in PbTe and Bi₂Te₃.", "With spin–orbit coupling a gap in r²SCAN+rVV10 is usually too narrow, unless the bands are inverted, so it needn't be nearer the real one than the gap without."], "caution": "Some of these results are doubtful; see the notes after them.", "structure": {"cell": {"a": 4.798, "c": 7.936}, "sites": [["Sr", "1a", 0, 0, 0], ["Mg", "2d", "1/3", "2/3", 0.3742], ["Bi", "2d", "1/3", "2/3", 0.7467]], "relaxed_in": "r²SCAN+rVV10", "starting_structure": "a calculated one from the Materials Project"}, "values": {"host_band_gap_eV": 1.13, "stable_charges": [0, -1], "transition_levels": [{"charges": "0/-1", "above_valence_band_eV": 0.02, "below_conduction_band_eV": 1.1, "kind": "shallow acceptor"}]}, "ground_state": {"method": "r²SCAN+rVV10", "program": "our DFT code", "energy_above_hull_meV_per_atom": 0, "magnetic_order": "none"}, "notes_on_the_results": {"notes": ["VASP then ran HSE06 on two of the defect's structures and on the perfect cell, with the atoms held. Those are the states that were stable in r²SCAN or might become so, and the hybrid hasn't tested any other charge. The valence-band top is the perfect cell's highest level, moved by r²SCAN's step from its k-point to the true top, and the gap of 1.1 eV is HSE06's by our DFT code. These values leave out spin–orbit coupling, which narrows the ground state's gap by 0.57 eV.", "As the Fermi level rises through the gap, the defect's charge goes from 0 to −1. (0/−1) is shallow: no deeper state of its hole was found, and a hydrogen-like model with a calculated band mass of 0.37 free-electron masses binds it by roughly 0.021 eV. No positive state was found to be stable in the gap.", "Counting from the valence-band top, the study from r²SCAN+rVV10's energies, in the same gap, has (0/−1) shallow, about 0.021 eV from the valence-band top by a hydrogen-like model.", "At a charge of −1, it has 4 Bi at 2.91 to 2.98 Å and 3 Mg at 3.33 to 3.36 Å, where Mg had 4 Bi at 2.94 Å and 3 Mg at 3.41 Å.", "In HSE06 some of the charge is in a band at a charge of 0, so that state is left out.", "These further numbers aren't settled. A state at a charge of 0 isn't counted, since some of the charge is in a band. If it is counted, then by HSE06's own states, at 0 and −1, (0/−1) lies 0.05 eV above the valence-band top. The energy of so spread a hole depends on the cell. At its one k-point, the perfect crystal's highest filled level lies 0.19 eV below the valence-band top, and the hole gains up to 0.08 eV by exchange with itself."], "on_the_method": {"known_error": "Only two deep acceptors' levels were checked, which were 0.06 and 0.13 eV deeper than measured."}}, "run_times": {"this_property": ["Our DFT code, r²SCAN single point, 2 runs (5 atoms): 4 s (75 k-points) and 8 s (288 k-points) on 4 vCPUs (AMD EPYC).", "Our DFT code, r²SCAN single point with band energies, 2 runs (5 atoms, 75 k-points): 6 s (bands at 19 k-points) and 8 s (bands at 68 k-points) on 4 vCPUs (AMD EPYC).", "Our DFT code, HSE06 single point with band energies (5 atoms, 144 k-points, bands at 1 k-point): 36 s on 16 vCPUs (AMD EPYC).", "Our DFT code, r²SCAN single point with band energies (5 atoms, 144 k-points, bands at 4 k-points): 7 s on 4 vCPUs (AMD EPYC).", "Our DFT code, r²SCAN DFPT Γ-point phonons, permittivity and Born charges with their ground state (5 atoms, 196 k-points, 847-point k-mesh for the density and further k-points of its own for the field's response): 48 s on 16 vCPUs (AMD EPYC).", "pydefect, finite-size charge corrections, 8 runs: 2 s each on 4 vCPUs (AMD EPYC), summing to 16 s.", "Its runs, timed or not, include those on the perfect crystal, and the semilocal search for the defect's structures."]}}